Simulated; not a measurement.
{"formula": "Hf4ZrC4", "space_group": "I4/m", "property": "plasma frequency and Fermi velocity", "method": {"name": "r²SCAN", "program": "The DFT code and BoltzTraP2 26.3.1", "known_error": "In our tests on 28 metals, its plasma frequencies missed the measured ones by 13% in the median and were mostly too high, most of all in the magnets Fe and FeSn, at 1.7 and 2.6 times the measured."}, "notes": ["BoltzTraP2 interpolated the bands from 644 irreducible k-points. The sums over the Fermi surface are at 300 K, without spin–orbit coupling. The plasma frequency is Drude's, unscreened. All electrons are taken to have one mean free path λ, which isn't calculated. Correlations that make electrons heavier are left out."], "values": {"plasma_frequency_eV": 3.4, "rms_fermi_velocity_1e5_m_per_s": 5.44, "resistivity_times_mean_free_path_1e-16_ohm_m2": 24.0, "lowest_plasma_frequency_eV": 3.29, "highest_plasma_frequency_eV": 3.46, "resistivity_times_mean_free_path_along_best_axis_1e-16_ohm_m2": 23.6, "resistivity_times_mean_free_path_along_worst_axis_1e-16_ohm_m2": 24.2}, "structure": {"cell": {"a": 7.398, "c": 4.618}, "sites": [["Hf", "8h", 0.1869, 0.3893, 0], ["Zr", "2a", 0, 0, 0], ["C", "8h", 0.0992, 0.7007, 0]], "relaxed_in": "r²SCAN", "starting_structure": "a calculated one from the Alexandria database"}, "ground_state": {"method": "r²SCAN", "program": "dft", "energy_above_hull_meV_per_atom": 28, "magnetic_order": "none"}, "notes_on_the_results": {"notes": ["The plasma frequency is 3.46 eV in the ab plane and 3.29 along c, with a root mean square of 3.40.", "The resistivity times λ is 24.2 × 10⁻¹⁶ Ω m² in the ab plane and 23.6 along c, with a harmonic mean of 24.0."]}, "run_times": {"this_property": ["r²SCAN single point with band energies (9 atoms, 360 k-points, bands at 94 k-points): 20 s on 4 vCPUs (AMD EPYC).", "r²SCAN single point with band energies, 4 runs (9 atoms, 360 k-points): from 11 s (bands at 320 k-points) to 18 s (bands at 282 k-points) on 16 vCPUs, summing to 57 s.", "BoltzTraP2, band interpolation and Boltzmann transport, 3 runs (9 atoms, 3 bands): from 6 s (94 irreducible k-points) to 7 s (644 irreducible k-points) on 4 vCPUs (Intel Xeon), summing to 19 s.", "Together these used 18 vCPU-minutes."]}}